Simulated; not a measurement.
{"formula": "Zr6BBi2", "space_group": "P-62m", "property": "relaxed structure and formation energy", "method": {"name": "r²SCAN", "program": "our DFT code", "known_error": "On compounds other than oxides and halides in our tests, it missed measured formation enthalpies by 0.06 eV per atom and volumes by 1.6% on average. Its competing phases and elements may have used any of our builds. Put on one zero, their energies agreed within 0.13 meV per atom in nine of ten, but about one magnetic run in fifty ended in another state."}, "notes": ["A learned potential took the relaxation's first steps, and DFT finished it. No distortion of lower symmetry was looked for, except any that an order of spins or orbitals brings, so the crystal may be unstable against one.", "The hull is built from a list of measured and predicted phases of these elements, in the same method. Most of those were relaxed by a learned potential and then loosely by DFT, which in a few left the potential's cell as it was.", "In our tests the cohesive energies of 22 transition metals missed by 0.4 eV per atom on average, and a compound carries its elements' errors in proportion.", "Without spin–orbit coupling, which lowers free atoms of Tl, Pb, Bi and Po, the cohesive energy is too high.", "The states at the Fermi level are averaged over about 0.1 eV.", "A label such as Zr1 counts that element's sites, in the structure's order.", "The formation energy is relative to ω-Zr (lower in r²SCAN than its usual form), α-rhombohedral B and rhombohedral Bi.", "Our list of phases has no other structure of this formula, so none was compared."], "structure": {"cell": {"a": 7.646, "c": 3.809}, "sites": [["Zr", "3f", 0.3825, 0, 0], ["Zr", "3g", 0.7737, 0, 0.5], ["B", "1a", 0, 0, 0], ["Bi", "2d", "1/3", "2/3", 0.5]], "relaxed_in": "r²SCAN", "before_relaxation": {"source": "a guess, made by putting other elements into another crystal's structure, and relaxing or resizing it with learned potentials", "space_group": "P-62m", "cell": {"a": 7.725, "c": 3.74}, "sites": [["Zr", "3f", 0.38, 0, 0], ["Zr", "3g", 0.7732, 0, 0.5], ["B", "1a", 0, 0, 0], ["Bi", "2d", "1/3", "2/3", 0.5]]}}, "values": {"formation_energy_eV_per_atom": -0.483, "energy_above_hull_meV_per_atom": 0, "cohesive_energy_eV_per_atom": 5.47, "band_gap_eV": 0.0, "states_at_fermi_level_per_eV_per_atom": 0.32, "unenhanced_sommerfeld_coefficient_mJ_per_K2_per_mol_of_atoms": 0.76, "density_g_per_cm3": 8.4, "volume_Å3_per_atom": 21.43, "magnetic_order": "none", "formation_energy_with_spin_orbit_eV_per_atom": -0.463, "band_gap_with_spin_orbit_eV": 0.0, "states_at_fermi_level_with_spin_orbit_per_eV_per_atom": 0.31, "dimensions_of_bonding": 3, "is_polar": false, "nearest_neighbours_Å": {"Zr–B": 2.57, "Zr–Bi": 3.04}, "neighbours": {"Zr1": "1 B at 2.92 Å, 4 Bi at 3.05 Å and 6 Zr (4 at 3.18 and 2 at 3.55 Å)", "Zr2": "2 B at 2.57 Å (95° apart), 8 Zr (2 at 3.00, 4 at 3.18 and 2 at 3.55 Å) and 2 Bi at 3.04 Å", "B": "9 Zr (6 at 2.57 and 3 at 2.92 Å) [BZr₉ tricapped trigonal prism]", "Bi": "9 Zr (3 at 3.04 and 6 at 3.05 Å)"}, "shortest_distances_of_other_pairs_Å": {"Bi–Bi": 3.81}, "lowest_mixture_of_other_formulas": [{"formula": "Zr3BBi", "space_group": "Cmcm", "share_of_atoms": 0.556, "formation_energy_eV_per_atom": -0.6, "structure_is_by_analogy": true}, {"formula": "Zr3Bi", "space_group": "I-4", "share_of_atoms": 0.444, "formation_energy_eV_per_atom": -0.324, "structure_is_from": "the Materials Project"}], "energy_above_that_mixture_meV_per_atom": -5}, "notes_on_the_results": {"notes": ["The values with spin–orbit coupling rest on a further run, with no atom moved. All the others leave it out. In our tests on six compounds, our DFT code and VASP differed by 0.01 eV per atom on average in the coupling's effect on the formation energy. The coupling's change in the states at the Fermi level is only rough, above all near a band's edge, since its tetrahedra aren't corrected for the bands' curvature.", "The relaxed crystal is itself among the listed phases, one built by analogy with a form of Zr₆CoBi₂.", "No lower state came from starting with parallel spins."]}, "run_times": {"relaxation_and_ground_state": ["The learned potential PET-MAD, first guess at the structure, which DFT may not use (9 atoms): 8 s on 4 vCPUs (Intel Xeon).", "Our DFT code, r²SCAN single point, 5 runs (9 atoms): from 11 s (225 k-points, light settings) to 18 s (225 k-points, spin-polarised, light settings) on 4 vCPUs (AMD EPYC), summing to 80 s.", "Our DFT code, r²SCAN relaxation (9 atoms, 250 k-points, 6 steps): 31 s on 4 vCPUs (AMD EPYC).", "Our DFT code, r²SCAN single point with band energies (9 atoms, 250 k-points, bands at 128 k-points): 12 s on 16 vCPUs (AMD EPYC).", "Our DFT code, r²SCAN single point with density of states (9 atoms, 128 k-points, 1,024-point k-mesh for the density of states): 23 s on 4 vCPUs (AMD EPYC).", "Our DFT code, r²SCAN+SOC single point with density of states (9 atoms, 128 k-points, 1,024-point k-mesh for the density of states): 23 s on 16 vCPUs (AMD EPYC).", "Together these used 19 vCPU-minutes."]}}